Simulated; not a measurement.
{"formula": "Fr2Ag2HfSe4", "space_group": "C222", "property": "electric field gradients and quadrupole couplings", "method": {"name": "r²SCAN+rVV10", "program": "dft", "known_error": "In our tests on 74 crystals, 83 quadrupole couplings of various elements lay typically 10% from the measured ones, and within 25% four times in five, though small ones can be far off."}, "notes": ["The gradients are for atoms at rest. Vzz is the tensor's principal value of largest size. A coupling is the size of eQVzz/h, for the isotope's tabulated quadrupole moment Q (Stone, IAEA, INDC(NDS)-0833, 2021). A site's number counts its element's sites in the structure's order.", "Spin–orbit coupling is left out, which can move the gradients at and beside Hf. In our tests it moved some heavy elements' by next to nothing, and Bi's in Bi₂Se₃ by over half.", "We haven't compared a gradient at Fr with measurement, so the known error doesn't cover it.", "The remaining notes are on the crystal's structure and ground state.", "Nearly all the compounds of Fr from which the hull is built are copies of like elements' compounds, so a missing competing phase is likelier than usual.", "r²SCAN+rVV10 puts Cu's and Ag's filled d levels too high, so such a compound's gap is typically 0.6 to 1.1 eV too narrow, and can close."], "values": {"sites": {"Fr": {"Vzz_1e21_V_per_m2": -10.1, "asymmetry": 0.45}, "Ag1": {"Vzz_1e21_V_per_m2": -3.34, "asymmetry": 0.64}, "Ag2": {"Vzz_1e21_V_per_m2": -3.37, "asymmetry": 0.7}, "Hf": {"Vzz_1e21_V_per_m2": -1.39, "asymmetry": 0.45, "Vzz_axis": "along b", "isotope": "177Hf", "quadrupole_coupling_size_MHz": 114, "highest_NQR_line_MHz": 23.8}, "Se": {"Vzz_1e21_V_per_m2": 10.9, "asymmetry": 0.7}}}, "structure": {"cell": {"a": 6.302, "b": 14.491, "c": 6.292}, "sites": [["Fr", "4k", 0.25, 0.25, 0.2705], ["Ag", "2a", 0, 0, 0], ["Ag", "2c", 0.5, 0, 0.5], ["Hf", "2b", 0, 0.5, 0], ["Se", "8l", 0.2306, 0.3976, 0.7712]], "relaxed_in": "r²SCAN+rVV10", "starting_structure": "a guess, made by putting other elements into another crystal's structure, with its cell estimated from like compounds, by learned potentials and a fit to DFT's volumes"}, "ground_state": {"method": "r²SCAN+rVV10", "program": "dft", "energy_above_hull_meV_per_atom": 0, "magnetic_order": "none"}, "run_times": {"this_property": ["r²SCAN+rVV10 single point with electric field gradients (9 atoms, 144 k-points): 1.7 min on 4 vCPUs (Intel Xeon)."]}}